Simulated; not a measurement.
{"formula": "Tl6SnCl8", "space_group": "R-3", "property": "band gap", "method": {"name": "HSE06, without phonons or spin–orbit coupling, but for the values that name the coupling", "program": "dft", "known_error": "In our tests on ten halides of Tl or Pb, HSE06 without spin–orbit coupling missed the measured gap by 0.3 eV on average, either way."}, "notes": ["HSE06's band edges were sought on its k-mesh, at points where the ground state's bands lie at or near their edges, and where its own levels pointed to a narrower gap. So a place that symmetry doesn't fix is usually taken from those bands, and is only rough.", "The change that spin–orbit coupling makes to the gap is from HSE06 made self-consistent with it.", "In our tests on five halides of Tl or Pb, HSE06's gap with the coupling was 0.4 to 1.0 eV narrower than the measured one.", "Coordinates of k are in the reciprocal axes of the conventional cell."], "values": {"band_gap_eV": 3.54, "gap_type": "indirect", "valence_top_at": "zone-boundary point k = (0.5, 0, 0.5)", "conduction_bottom_at": "near k = (0.59, −0.35, 0.82)", "least_direct_gap_eV": 3.61, "least_direct_gap_at": "zone-boundary point k = (0.5, 0, 0.5)", "band_gap_with_spin_orbit_eV": 3.31, "least_direct_gap_with_spin_orbit_eV": 3.4}, "structure": {"cell": {"a": 9.321, "c": 18.527}, "sites": [["Tl", "18f", 0.0138, 0.4038, 0.9195], ["Sn", "3a", 0, 0, 0], ["Cl", "6c", 0, 0, 0.3299], ["Cl", "18f", 0.0012, 0.2506, 0.0855]], "relaxed_in": "r²SCAN+rVV10", "starting_structure": "a calculated one from the Alexandria database"}, "ground_state": {"method": "r²SCAN+rVV10", "program": "dft", "energy_above_hull_meV_per_atom": 41, "band_gap_eV": 3.04, "band_gap_with_spin_orbit_eV": 2.79, "magnetic_order": "none"}, "notes_on_the_results": {"notes": ["At their nearest, the two edges' k-points lie 0.27 Å⁻¹ apart."]}, "run_times": {"this_property": ["HSE06 single point with band energies, 2 runs (15 atoms, bands at 3 k-points): 17 s (9 k-points) and 26 s (16 k-points) on 16 vCPUs.", "HSE06+SOC single point with band energies (15 atoms, 9 k-points, bands at 3 k-points): 1.9 min on 32 vCPUs (Intel Xeon).", "Together these used 73 vCPU-minutes."]}}